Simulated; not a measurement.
{"material": "A free film of antipolar orthorhombic (Pbca) Hf0.5Zr0.5O2 with (011) faces, 3 layers of cations thick, at its crystal's own lattice, bare", "series": ["A free film of antipolar orthorhombic (Pbca) Hf0.5Zr0.5O2 with (011) faces, at its crystal's own lattice, bare. What changes is the thickness.", "A free film of Hf0.5Zr0.5O2 with faces that come from the fluorite cube's {110}, 3 layers of cations thick, at its crystal's own lattice, bare. What changes is the phase and its face.", "A free film of a compound in the phase antipolar orthorhombic (Pbca) with (011) faces, 3 layers of cations thick, at its crystal's own lattice, bare. What changes is the compound."], "method": "Plane-wave PAW DFT in VASP 6.6.1, with static nuclei and a 600 eV cutoff, on a neutral periodic film of Zr6Hf6O24 with 14 Å of vacuum and a dipole correction. It was cut from the crystal's r²SCAN+rVV10 structure (indexed on a cell of 10.023, 5.238 and 5.063 Å at 90.0°, 90.0° and 90.0°), with a face of 7.286 × 10.023 Å at 90.0°. Hf and Zr fill alternate planes, which cross the film. Energies are on a 1×1 k-mesh that is shifted off Γ. Levels are on a 2×2 one with Γ, which can miss a band's edge, and so are HSE06's energies, as differences from r²SCAN+rVV10's. One-shot HSE06 is HSE06's energy and levels on r²SCAN+rVV10's orbitals, without self-consistency. There is no vibrational energy, substrate or electrode. The learned potential PET-MAD, with an electrostatic term of ours, relaxed 2850 arrangements of a face on 5 cuts of the crystal, with the inside held, and then 103 whole films. It also relaxed 26 starts made from the forms that like films take at another thickness or strain, in a smaller cell or in a like compound, or from its own with Hf and Zr exchanged. With steps from PET-MAD, r²SCAN+rVV10 relaxed 14 structures, and this is the lowest that keeps the phase. The others ended +0.00, +0.26, -0.69, -0.84, -0.86, -0.86, -0.87, -1.02, -1.04, -1.04, -2.02, +2.07 and -2.18 eV from it. One that only DFT keeps may have little or no barrier against leaving its phase. No larger cell was searched, and no other phase unless this film or a like one fell into it. Every atom was free, with no symmetry. The other functionals' values are single points on that structure and on its crystal's. By our own marks, a film keeps its phase if at most a twentieth of its middle layers' bonds break, as few are new, and as vectors they lie within 0.35 Å of the crystal's on average. A bond that moves by over 1.2 Å counts as broken.", "known_errors": ["r²SCAN+rVV10's bare surface energies, as means over Wulff shapes, against 17 measured on oxides, nearly all by calorimetry on powders: 28% off on average (our mark is 25%), and 7 are too large in size; the changes between them are 79% off (mark 50%), and 37 of 49 go the right way. This missed our marks. The measurements disagree too: monoclinic ZrO2 has 3.45 J/m² by its heat of solution (Radha et al., 2009), and 1.93 by that of adsorbing water (Drazin and Castro, 2015).", "r²SCAN+rVV10's shifts of the outer atoms, against 18 from diffraction on TiO2, Al2O3, MgO and ZnO: 64% off on average (our mark is 40%), and 12 are too large in size; 16 of 18 have the right sign. This missed our marks.", "The crystals' ionisation energies in HSE06, one-shot or self-consistent, against 9 from photoemission on oxides and GaN: 7% off on average (our mark is 10%), and 3 are too large in size; the changes between them are 71% off (mark 50%), and 24 of 27 go the right way. This missed our marks.", "A search with twice the effort, from another seed, found a lower form, by over 0.02 J/m², in 0 of 40 bare films that keep their phase. The largest gain was 0.00 J/m², or 0% of their mean surface energy.", "The records give the forms so found, but a film with no such start may have missed as much.", "In PBEsol, Quantum ESPRESSO's energies for each area differ from VASP's by 1.1% on average, in 82 of our bare films.", "On average over the 306 of our bare Hf0.5Zr0.5O2 films that had both, one-shot HSE06 differs from self-consistent HSE06 by 0.2% in the energy for each area, +0.05 eV (+0.6%) in the ionisation energy and +0.13 eV (+2.4%) in the gap."], "doubts": ["Some of these results are doubtful; see the notes after them."], "thickness_at_the_crystal's_density_nm": 0.55, "r²SCAN+rVV10_phase": "Of the 34 bonds that its middle has as cut, it has broken 0, and it has made 0 new. As vectors they lie 0.31 Å from the crystal's. The coordination there is 5.6. So it keeps its phase. It is only metastable, as another film that was found lies 2.18 eV a cell (182 meV per cation) lower in r²SCAN+rVV10, at the same lattice. Of the 34 bonds that that one's middle has as cut, it has broken 4, and it has made 4 new. As vectors they lie 0.99 Å from the crystal's. The coordination there is 5.7. So it has left its phase, as it was cut.", "energies": {"about": "The film's energy over that of its crystal, for the area of its two faces, so it's their mean.", "surface_energy_J_per_m2": {"r²SCAN+rVV10": 1.855, "r²SCAN": 1.607, "PBEsol": 1.497, "LDA": 1.742, "one-shot HSE06": 1.458, "HSE06": 1.453, "spread_as_percent_of_the_main_value": 22}, "the_compound's_usual_phase": "monoclinic (P2₁/c)", "the_film's_energy_over_that_phase's_crystal_meV_per_cation": {"r²SCAN+rVV10": 1430.7, "r²SCAN": 1261.5, "PBEsol": 1177.7, "LDA": 1350.0, "one-shot HSE06": 1162.0, "HSE06": 1159.4}, "its_own_crystal's_part_of_that_meV_per_cation": {"r²SCAN+rVV10": 21.6, "r²SCAN": 40.9, "PBEsol": 40.9, "LDA": 26.8, "one-shot HSE06": 54.8, "HSE06": 55.4}}, "r²SCAN+rVV10_stress": {"about": "The film's stress beyond its crystal's, as the mean of its two faces. It's positive where a face would shrink, and x is along the cell's first axis.", "surface_stress_N_per_m": {"xx": 2.52, "yy": -1.06, "xy": 0.23}}, "levels_eV": {"the_top's_vacuum_over_the_bottom's": {"r²SCAN+rVV10": 0.27, "r²SCAN": 0.27, "PBEsol": 0.26, "LDA": 0.26, "HSE06": 0.27}, "about_the_edges": "Against the vacuum beside each face. The film's own edges are its last filled and first empty levels, wherever in the film they lie. The crystal's edges are those of the bulk, placed by the mean potential at the middle layers' cations, so they leave out surface states and confinement.", "the_film's_own_edges": {"r²SCAN+rVV10": {"top": {"ionisation_energy": 6.75, "electron_affinity": 2.95}, "bottom": {"ionisation_energy": 6.48, "electron_affinity": 2.68}, "gap": 3.79}, "one-shot HSE06": {"top": {"ionisation_energy": 7.51, "electron_affinity": 2.54}, "bottom": {"ionisation_energy": 7.24, "electron_affinity": 2.27}, "gap": 4.97}, "HSE06": {"top": {"ionisation_energy": 7.48, "electron_affinity": 2.61}, "bottom": {"ionisation_energy": 7.2, "electron_affinity": 2.33}, "gap": 4.87}}, "the_crystal's_edges": {"r²SCAN+rVV10": {"top": {"ionisation_energy": 6.8, "electron_affinity": 2.33}, "bottom": {"ionisation_energy": 6.53, "electron_affinity": 2.06}, "gap": 4.47}, "one-shot HSE06": {"top": {"ionisation_energy": 7.56, "electron_affinity": 1.88}, "bottom": {"ionisation_energy": 7.29, "electron_affinity": 1.6}, "gap": 5.68}, "HSE06": {"top": {"ionisation_energy": 7.52, "electron_affinity": 1.93}, "bottom": {"ionisation_energy": 7.25, "electron_affinity": 1.65}, "gap": 5.59}}}, "r²SCAN+rVV10_structure": {"about": "Coordinations are Hoppe's effective ones, with their weighted bond lengths. An anion's charge is Bader's, with its hydrogens'. A face's anions are those down to 1.2 Å under its outer layer of cations.", "space_group_within_0.05_A": "P1", "its_cut_leaves_two_like_faces": false, "the_crystal": {"coordination": 6.9, "bond_A": 2.141, "bader_charge_e": 2.67, "anions": ["8 O on 3 cations at 2.11 Å, -1.33 e", "8 O on 4 cations at 2.18 Å, -1.34 e"]}, "layers_of_cations_from_the_top": {"coordination": [5.1, 5.6, 5.5], "bond_A": [2.069, 2.079, 2.104], "bader_charge_e": [2.6, 2.6, 2.6]}, "each_face's_anions_and_any_foreign_ones_inside": {"top": ["3 O on 2 cations at 1.99 Å, -1.25 e", "6 O on 3 cations at 2.14 Å, -1.32 e", "1 O on 4 cations at 2.17 Å, -1.36 e"], "bottom": ["3 O on 2 cations at 1.99 Å, -1.26 e", "6 O on 3 cations at 2.13 Å, -1.31 e", "1 O on 4 cations at 2.21 Å, -1.31 e"]}, "cell_A": [[7.286, 0.0, 0.0], [0.0, 10.023, 0.0], [0.0, 0.0, 21.0]], "fractional_positions": {"O": "0.9993 0.3927 0.6671; 0.3676 0.2373 0.6352; 0.4985 0.5123 0.6182; 0.8983 0.6019 0.5971; 0.7410 0.2341 0.5923; 0.1965 0.0363 0.5580; 0.7102 0.0007 0.5479; 0.0914 0.3035 0.5431; 0.2269 0.5275 0.5351; 0.4400 0.7958 0.5340; 0.7170 0.4646 0.5225; 0.4588 0.2951 0.5046; 0.7142 0.7031 0.4736; 0.4504 0.0544 0.4735; 0.1069 0.7345 0.4665; 0.9764 0.9736 0.4612; 0.8356 0.2050 0.4574; 0.4450 0.5008 0.4378; 0.9671 0.4540 0.4334; 0.1881 0.2052 0.4131; 0.4143 0.8732 0.4078; 0.7071 0.0028 0.3744; 0.5574 0.2555 0.3683; 0.1708 0.0249 0.3329", "Zr": "0.2280 0.3981 0.6187; 0.9431 0.1249 0.5405; 0.9474 0.6036 0.5039; 0.6602 0.8990 0.4622; 0.6741 0.3648 0.4357; 0.4128 0.0781 0.3755", "Hf": "0.7640 0.4338 0.6180; 0.4894 0.1414 0.5630; 0.4905 0.5995 0.5250; 0.2450 0.8935 0.4866; 0.2217 0.3764 0.4603; 0.9609 0.0856 0.3846"}}, "notes_on_the_results": {"doubts": ["Any faces with which it leaves its phase are passed over, so its faces needn't be those that it has at other thicknesses.", "It was cut through a plane of cations, which left at least one face grooved or stepped, with its outer plane only partly filled. Its layers here are equal groups of cations in order of their heights as cut, and one may span two planes. It's so thin that our marks say little about its phase.", "No barrier towards the lower film was calculated, so this one may only rest on a shoulder on the way there."]}, "run_times": ["a crystal's r²SCAN+rVV10 relaxation in VASP, with steps from PET-MAD, 5 runs (12 to 24 atoms): 246 to 776 s each on 16 vCPUs (AMD EPYC, Intel Xeon).", "a search of the faces with the learned potential PET-MAD, 6 runs (36 atoms): 394 to 805 s each on 16 vCPUs (AMD EPYC, Intel Xeon).", "a film's r²SCAN+rVV10 relaxation in VASP, with steps from PET-MAD, 21 runs (36 atoms): 224 to 2,210 s each on 16 vCPUs (AMD EPYC, Intel Xeon).", "relaxations with the learned potential PET-MAD, 4 runs (36 atoms): 52 to 143 s each on 8 vCPUs (AMD EPYC, Intel Xeon).", "a film's single points in VASP, in r²SCAN+rVV10, r²SCAN, PBEsol and the LDA, with Bader's charges by critic2 (36 atoms): 519 s on 16 vCPUs (AMD EPYC).", "a film's one-shot HSE06 single point in VASP, after one in r²SCAN+rVV10 (36 atoms): 925 s on 16 vCPUs (AMD EPYC).", "a film's HSE06 single point in VASP, after one in r²SCAN+rVV10 (36 atoms): 3,148 s on 32 vCPUs (Intel Xeon).", "a crystal's single points in VASP, in r²SCAN+rVV10, r²SCAN, PBEsol and the LDA, with Bader's charges by critic2 (24 atoms): 464 s on 8 vCPUs (AMD EPYC).", "a crystal's one-shot HSE06 single point in VASP, after one in r²SCAN+rVV10, 2 runs (24 atoms): 281 to 757 s each on 16 vCPUs (AMD EPYC, Intel Xeon).", "a crystal's HSE06 single point in VASP, after one in r²SCAN+rVV10, 3 runs (12 to 24 atoms): 929 to 9,590 s each on 32 vCPUs (AMD EPYC).", "a crystal's single points in VASP, in r²SCAN+rVV10, r²SCAN, PBEsol and the LDA, with Bader's charges by critic2, 2 runs (12 to 24 atoms): 322 to 505 s each on 16 vCPUs (AMD EPYC).", "a crystal's one-shot HSE06 single point in VASP, after one in r²SCAN+rVV10 (12 atoms): 210 s on 8 vCPUs (AMD EPYC)."]}